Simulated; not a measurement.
{"formula": "BaIn2Sn9", "space_group": "R-3m", "property": "relaxed structure and formation energy", "method": {"name": "r²SCAN", "program": "dft", "known_error": "On alloys and other crystals with few anions or none in our tests, it missed measured formation enthalpies by 0.05 eV per atom and volumes by 1.5% on average. Its competing phases and elements may have used any of our builds. Put on one zero, their energies agreed within 0.13 meV per atom in nine of ten, but about one magnetic run in fifty ended in another state."}, "notes": ["The values with spin–orbit coupling rest on a further run, with no atom moved. All the others leave it out.", "The hull is built from a list of measured and predicted phases of these elements, in the same method. Most of those were relaxed by a learned potential and then loosely by DFT, which in a few left the potential's cell as it was.", "The states at the Fermi level are averaged over about 0.1 eV.", "A label such as Sn1 counts that element's sites, in the structure's order.", "The formation energy is relative to bcc Ba, tetragonal In and grey Sn.", "Our list of phases has no other structure of this formula, so none was compared.", "r²SCAN puts grey tin, the reference for Sn, about 0.1 eV per atom too far below white tin, the metal (against the real difference in Mehl et al., arXiv:2010.07168). So a metal's formation energy can be about 0.1 eV too high for each Sn atom, as our fit to measured intermetallics also finds, with a wide scatter. That changes its energy above the hull only where elemental Sn is a competing phase."], "values": {"formation_energy_eV_per_atom": 0.021, "energy_above_hull_meV_per_atom": 215, "cohesive_energy_eV_per_atom": 2.99, "band_gap_eV": 0.0, "states_at_fermi_level_per_eV_per_atom": 0.51, "unenhanced_sommerfeld_coefficient_mJ_per_K2_per_mol_of_atoms": 1.21, "density_g_per_cm3": 6.48, "volume_Å3_per_atom": 30.65, "magnetic_order": "none", "formation_energy_with_spin_orbit_eV_per_atom": 0.024, "band_gap_with_spin_orbit_eV": 0.0, "states_at_fermi_level_with_spin_orbit_per_eV_per_atom": 0.52, "dimensions_of_bonding": 3, "is_polar": false, "nearest_neighbours_Å": {"Sn–Sn": 3.04, "In–Sn": 3.49, "Ba–Sn": 3.85}, "neighbours": {"Ba": "18 Sn (6 at 3.85 and 12 at 4.18 Å) and 2 In at 4.08 Å", "In": "12 Sn (3 at 3.49, 6 at 3.66 and 3 at 3.90 Å) and 1 Ba at 4.08 Å", "Sn1": "6 Sn at 3.08 Å", "Sn2": "6 Sn (3 at 3.04 and 3 at 3.35 Å) and 3 Ba at 3.85 Å", "Sn3": "7 Sn at 3.04 to 3.59 Å, 3 In (1 at 3.49 and 2 at 3.66 Å) and 2 Ba at 4.18 Å"}, "lowest_mixture_of_other_formulas": [{"formula": "Sn", "share_of_atoms": 0.667}, {"formula": "BaIn4", "space_group": "I4/mmm", "share_of_atoms": 0.208, "formation_energy_eV_per_atom": -0.513, "structure_is_from": "the Materials Project"}, {"formula": "BaSn2", "space_group": "P-3m1", "share_of_atoms": 0.125, "formation_energy_eV_per_atom": -0.696, "structure_is_from": "the Materials Project"}], "energy_above_that_mixture_meV_per_atom": 215}, "structure": {"cell": {"a": 6.641, "c": 28.896}, "sites": [["Ba", "3a", 0, 0, 0], ["In", "6c", 0, 0, 0.1412], ["Sn", "3b", 0, 0, 0.5], ["Sn", "6c", 0, 0, 0.344], ["Sn", "18h", 0.1533, 0.8467, 0.2455]], "relaxed_in": "r²SCAN", "before_relaxation": {"source": "a calculated one from the Alexandria database", "space_group": "R-3m", "cell": {"a": 6.422, "c": 31.182}, "sites": [["Ba", "3a", 0, 0, 0], ["In", "6c", 0, 0, 0.1476], ["Sn", "3b", 0, 0, 0.5], ["Sn", "6c", 0, 0, 0.3369], ["Sn", "18h", 0.1623, 0.8377, 0.2482]]}}, "notes_on_the_results": {"notes": ["DFT reaches this structure both by itself and after a learned potential has taken the relaxation's first steps. No distortion of lower symmetry was looked for, except any that an order of spins or orbitals brings, so the crystal may be unstable against one.", "No moments survive from a start with parallel spins."]}, "run_times": {"relaxation_and_ground_state": ["The learned potential PET-MAD, first guess at the structure, which DFT may not use (12 atoms): 21 s on 4 vCPUs (Intel Xeon).", "r²SCAN single point, 5 runs (12 atoms): from 17 s (108 k-points, light settings) to 36 s (256 k-points) on 4 vCPUs (Intel Xeon), summing to 2.3 min.", "r²SCAN relaxation, 2 runs (12 atoms): 14 s (256 k-points, 6 steps) and 17 s (108 k-points, 7 steps) on 16 vCPUs.", "r²SCAN relaxation, 2 runs (12 atoms, 49 k-points): 26 s (5 steps) and 49 s (7 steps) on 4 vCPUs (Intel Xeon).", "r²SCAN single point with band energies (12 atoms, 196 k-points, bands at 90 k-points): 7 s on 16 vCPUs (AMD EPYC).", "r²SCAN single point with density of states (12 atoms, 49 k-points, 392-point k-mesh for the density of states): 9 s on 16 vCPUs (AMD EPYC).", "r²SCAN+SOC single point with density of states (12 atoms, 49 k-points, 392-point k-mesh for the density of states): 63 s on 16 vCPUs (Intel Xeon).", "Together these used 45 vCPU-minutes."]}}